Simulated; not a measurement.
{"formula": "Ag2InAlO4", "space_group": "P-3m1", "property": "relaxed structure and formation energy", "method": {"name": "r²SCAN", "program": "dft", "known_error": "On oxides and halides in our tests, it missed measured formation enthalpies by 0.07 eV per atom and volumes by 1% on average. Its competing phases and elements may have used one too. Put on one zero, their energies agreed within 0.13 meV per atom in nine of ten, but about one magnetic run in fifty ended in another state."}, "notes": ["A learned potential took the relaxation's first steps, and DFT finished it. No distortion of lower symmetry was looked for, except any that an order of spins or orbitals brings, so the crystal may be unstable against one.", "The hull is built from a list of measured and predicted phases of these elements, in the same method. Most of those were relaxed by a learned potential and then loosely by DFT, which in a few left the potential's cell as it was.", "In our tests the cohesive energies of 22 transition metals missed by 0.4 eV per atom on average, and a compound carries its elements' errors in proportion.", "A label such as O1 counts that element's sites, in the structure's order.", "Our list of phases has no other structure of this formula, so none was compared.", "r²SCAN puts Cu's and Ag's filled d levels too high, so such a compound's gap is typically 0.8 to 1.5 eV too narrow, and can close."], "structure": {"cell": {"a": 3.071, "c": 12.557}, "sites": [["Ag", "2d", "1/3", "2/3", 0.2604], ["In", "1a", 0, 0, 0], ["Al", "1b", 0, 0, 0.5], ["O", "2d", "1/3", "2/3", 0.094], ["O", "2d", "1/3", "2/3", 0.4279]], "relaxed_in": "r²SCAN", "before_relaxation": {"source": "a calculated one from the Open Quantum Materials Database", "space_group": "P-3m1", "cell": {"a": 3.07, "c": 12.658}, "sites": [["Ag", "2d", "1/3", "2/3", 0.2612], ["In", "1a", 0, 0, 0], ["Al", "1b", 0, 0, 0.5], ["O", "2d", "1/3", "2/3", 0.0953], ["O", "2d", "1/3", "2/3", 0.4281]]}}, "values": {"formation_energy_eV_per_atom": -1.617, "energy_above_hull_meV_per_atom": 96, "cohesive_energy_eV_per_atom": 4.5, "band_gap_eV": 1.15, "gap_is_direct": false, "least_direct_gap_eV": 1.99, "density_g_per_cm3": 6.82, "volume_Å3_per_atom": 12.82, "magnetic_order": "none", "dimensions_of_bonding": 3, "is_polar": false, "nearest_neighbours_Å": {"Al–O": 1.99, "Ag–O": 2.09, "In–O": 2.13}, "neighbours": {"Ag": "2 O at 2.09 and 2.10 Å (180° apart) and 6 Ag at 3.07 Å", "In": "6 O at 2.13 Å [InO₆ octahedron]", "Al": "6 O at 1.99 Å [AlO₆ octahedron, angles 79 to 101°]", "O1": "1 Ag at 2.09 Å and 3 In at 2.13 Å", "O2": "3 Al at 1.99 Å and 1 Ag at 2.10 Å"}, "shortest_distances_of_other_pairs_Å": {"In–In": 3.07, "Al–Al": 3.07, "Ag–Al": 3.49, "Ag–In": 3.72}, "lowest_mixture_of_other_formulas": [{"formula": "AgAlO2", "space_group": "P6_3/mmc", "share_of_atoms": 0.5, "formation_energy_eV_per_atom": -2.182, "structure_is_from": "the Materials Project"}, {"formula": "AgInO2", "space_group": "P6_3/mmc", "share_of_atoms": 0.5, "formation_energy_eV_per_atom": -1.243, "structure_is_from": "the Materials Project"}], "energy_above_that_mixture_meV_per_atom": 96}, "notes_on_the_results": {"notes": ["Through its 6 O, In shares edges with 6 In. Through its 6 O, Al shares edges with 6 Al. That count leaves out Ag.", "The formation energy is relative to fcc Ag, tetragonal In, fcc Al and O₂ molecules.", "No lower state came from starting with parallel or opposed spins.", "The band gap is indirect, from M to Γ. The least direct gap lies at Γ."]}, "run_times": {"relaxation_and_ground_state": ["The learned potential PET-MAD, first guess at the structure, which DFT may not use (8 atoms): 21 s on 4 vCPUs (AMD EPYC).", "r²SCAN single point, 5 runs: from 4 s (8 atoms, 144 k-points, spin-polarised) to 12 s (16 atoms, 48 k-points, spin-polarised, light settings) on 4 vCPUs, summing to 37 s.", "r²SCAN relaxation (8 atoms, 144 k-points, 6 steps): 8 s on 4 vCPUs (AMD EPYC).", "r²SCAN single point with band energies (8 atoms, 144 k-points, bands at 95 k-points): 5 s on 16 vCPUs (AMD EPYC).", "r²SCAN single point with band energies (8 atoms, 144 k-points, bands at 23 k-points): 7 s on 4 vCPUs (Intel Xeon Platinum 8259CL).", "Together these used 6.2 vCPU-minutes."]}}